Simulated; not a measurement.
{"series": "P between the atoms in cubic BN, at each charge, as a scatterer of heat", "what_changes": "the charge", "about": "These values are gathered from the members' own records, and the series may have further members that aren't given here. A pair of members is compared in the methods that have both. The methods disagree on it if two put it in opposite orders, each by more than any stated margin, and it's otherwise too close to tell if one is within that margin. Signs are counted likewise. A percentage is null where the mean size is within the margin. Agreement between methods doesn't show that they're right.", "quantities": [{"quantity": "the thermal resistivity that 1e20 defects per cm³ add at 300 K, in m K/kW", "methods_and_checks": ["Each value is from VASP's force constants in that method, our T-matrix for one defect, and phono3py's Boltzmann equation, with our own sum over the three lowest branches. HSE06 and PBEsol take part of their force constants from r²SCAN, so the three aren't independent. Scattering by free carriers is left out, and for dopants that give them the measured added resistivity is typically four times r²SCAN's. For other impurities r²SCAN's is typically off by a factor of 1.6, either way. Both missed our pass mark of 1.5. Defects nearly always lower the conductivity, so the tally of signs says little here."], "members": [{"member": "a charge of +3", "r²SCAN": 2.54, "HSE06": 2.19, "PBEsol": 2.36}, {"member": "a charge of +1", "r²SCAN": 3.27, "HSE06": 3.14, "PBEsol": 3.32}], "agreement": {"all methods": {"on_each_member's_sign": {"agree": 2, "disagree": 0}, "on_each_pair's_order": {"agree": 1, "disagree": 0}}, "HSE06 against r²SCAN": {"on_each_member's_sign": {"agree": 2, "disagree": 0}, "on_each_pair's_order": {"agree": 1, "disagree": 0}, "mean_difference": -0.24, "mean_absolute_difference_as_percent_of_the_mean_size": 8.3, "mean_absolute_difference_in_changes_between_members_as_percent_of_their_mean_size": 30.1}, "PBEsol against r²SCAN": {"on_each_member's_sign": {"agree": 2, "disagree": 0}, "on_each_pair's_order": {"agree": 1, "disagree": 0}, "mean_difference": -0.065, "mean_absolute_difference_as_percent_of_the_mean_size": 4.0, "mean_absolute_difference_in_changes_between_members_as_percent_of_their_mean_size": 31.5}}}, {"quantity": "the fall in the conductivity, as a mean over directions, at 300 K with 1e20 defects per cm³, in per cent", "methods_and_checks": ["Each value is from VASP's force constants in that method, our T-matrix for one defect, and phono3py's Boltzmann equation, with our own sum over the three lowest branches. HSE06 and PBEsol take part of their force constants from r²SCAN, so the three aren't independent. Scattering by free carriers is left out, and for dopants that give them the measured added resistivity is typically four times r²SCAN's. For other impurities r²SCAN's is typically off by a factor of 1.6, either way. Both missed our pass mark of 1.5. Defects nearly always lower the conductivity, so the tally of signs says little here."], "members": [{"member": "a charge of +3", "r²SCAN": 66.7, "HSE06": 65.8, "PBEsol": 66.6}, {"member": "a charge of +1", "r²SCAN": 72.0, "HSE06": 73.4, "PBEsol": 73.7}], "agreement": {"margin": 1.0, "all methods": {"on_each_member's_sign": {"agree": 2, "disagree": 0}, "on_each_pair's_order": {"agree": 1, "disagree": 0}}, "HSE06 against r²SCAN": {"on_each_member's_sign": {"agree": 2, "disagree": 0}, "on_each_pair's_order": {"agree": 1, "disagree": 0}, "mean_difference": 0.25, "mean_absolute_difference_as_percent_of_the_mean_size": 1.7, "mean_absolute_difference_in_changes_between_members_as_percent_of_their_mean_size": 43.4}, "PBEsol against r²SCAN": {"on_each_member's_sign": {"agree": 2, "disagree": 0}, "on_each_pair's_order": {"agree": 1, "disagree": 0}, "mean_difference": 0.8, "mean_absolute_difference_as_percent_of_the_mean_size": 1.3, "mean_absolute_difference_in_changes_between_members_as_percent_of_their_mean_size": 34.0}}}]}